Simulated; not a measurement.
{"formula": "CsTmSiS4", "space_group": "P2_12_12_1", "property": "surface energy and band edges", "of": {"face": "(0 1 0)", "termination": "half a plane of S, with S at 1.13 Å beneath it as cut"}, "method": {"name": "r²SCAN+rVV10 on a slab, with HSE06 for the band edges that are marked so", "program": "our DFT code", "known_error": "In our tests on ten faces, ionisation energies were on average 0.4 eV off in HSE06 and 0.8 in r²SCAN, and up to 1.1 and 1.7 too low (MgO), and seven faces' affinities 0.3 and 0.4 eV off on average, and up to 0.9 and 1.2; the surface energy is untested."}, "notes": ["The band edges are the crystal's own, and leave out the face's states in the gap.", "The cut leaves half of one plane on each side, and a face that ends in a whole plane can have very different values.", "The cut breaks 7.3 Cs–S (3.49 to 3.81 Å) and 5.5 Tm–S (2.79 to 2.92 Å) bonds per nm², for the two new faces together.", "The band edges leave out the 4f levels of Tm, which may really lie in the gap and set the ionisation energy or the affinity.", "The slab is bare and stoichiometric. A learned potential (PET-OMat) chose its cut and starting positions, from which r²SCAN+rVV10 relaxed it, with its middle held. A reconstruction may have been missed.", "The remaining notes are on the crystal's structure and ground state.", "Tm is calculated as trivalent, with its 4f electrons held in the core, so their moment and levels are left out. Its PAW file is pslibrary's, regenerated with an added f projector that was set by agreement with VASP.", "Tm's empty 4f level may really lie below the conduction band, and narrow the gap.", "The gap in r²SCAN+rVV10 is usually too narrow, unless a real 4f level lies inside it."], "structure": {"cell": {"a": 6.25, "b": 6.625, "c": 17.516}, "sites": [["Cs", "4a", 0.0009, 0.0104, 0.0309], ["Tm", "4a", 0.2081, 0.5185, 0.7282], ["Si", "4a", 0.2099, 0.0211, 0.3321], ["S", "4a", 0.0578, 0.5158, 0.0958], ["S", "4a", 0.0632, 0.7458, 0.8523], ["S", "4a", 0.1011, 0.2454, 0.8431], ["S", "4a", 0.1039, 0.0787, 0.2194]], "relaxed_in": "r²SCAN+rVV10", "starting_structure": "a measured one from the Crystallography Open Database", "slab": {"atoms": 84, "thickness_A": 19.9, "surface_cell": {"a": 6.25, "b": 17.52, "gamma": 90.0}}}, "values": {"surface_energy_J_per_m2": 0.36, "ionisation_energy_eV": 6.21, "electron_affinity_eV": 2.89, "ionisation_energy_hse06_eV": 6.62, "electron_affinity_hse06_eV": 2.63, "gap_at_face_eV": 2.77, "filled_surface_states_above_valence_top_eV": 0.56, "tensile_surface_stress_averaged_over_directions_N_per_m": 0.0, "outer_atoms_move_out_from_slab_middle_A": {"S": {"least": -0.29, "greatest": -0.13}}}, "ground_state": {"method": "r²SCAN+rVV10", "program": "our DFT code", "energy_above_hull_meV_per_atom": 0, "magnetic_order_without_4f_moments": "none"}, "run_times": {"this_property": ["The learned potential PET-OMat, first guess at the structure, which DFT may not use (28 atoms): 11 s on 4 vCPUs (AMD EPYC).", "The learned potential PET-OMat, screening and relaxations of candidate slabs, 4 runs: from 1.9 min (at most 128 atoms, 1 face) to 5.7 min (at most 128 atoms, 14 faces) on 16 vCPUs, summing to 14 min.", "Our DFT code, r²SCAN+rVV10 relaxation in a fixed cell, 7 runs (cell with vacuum): from 25 s (56 atoms, 9 k-points, 2 steps) to 79 s (84 atoms, 3 k-points, 7 steps) on 16 vCPUs, summing to 5.2 min.", "Our DFT code, r²SCAN+rVV10 single point, 12 runs: from 11 s (56 atoms, 2 k-points, cell with vacuum) to 81 s (84 atoms, 8 k-points, cell with vacuum) on 16 vCPUs (AMD EPYC), summing to 6.9 min.", "Our DFT code, r²SCAN+rVV10 single point (28 atoms, 4 k-points, cell with vacuum): 32 s on 4 vCPUs (Intel Xeon).", "Our DFT code, r²SCAN+rVV10 single point with band energies, 3 runs (cell with vacuum): from 75 s (56 atoms, 16 k-points, bands at 16 k-points) to 2.7 min (84 atoms, 8 k-points, bands at 14 k-points) on 16 vCPUs (AMD EPYC), summing to 6.3 min.", "Our DFT code, r²SCAN+rVV10 single point with band energies, 2 runs (28 atoms, bands at 1 k-point): 19 s (8 k-points) and 27 s (12 k-points) on 4 vCPUs (AMD EPYC).", "Our DFT code, HSE06 single point with band energies (28 atoms, 8 k-points, bands at 3 k-points): 2.1 min on 32 vCPUs (AMD EPYC).", "Our DFT code, HSE06 single point, 2 runs (cell with vacuum): 4.0 min (28 atoms, 4 k-points) and 8.4 min (56 atoms, 2 k-points) on 16 vCPUs.", "Our DFT code, HSE06 single point (56 atoms, 2 k-points, cell with vacuum): 31 min on 32 vCPUs (Intel Xeon).", "Together these used 30 vCPU-hours.", "These runs were for 4 cuts of its faces together."]}}